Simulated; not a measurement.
{"material": "amorphous B₀.₇Mg₀.₃O₁.₃₅ on GaN", "family": "amorphous insulators on GaN and silicon carbide", "design": {"channel": "GaN", "host": "B", "guest": "Mg", "share": 0.3, "nitrogen": 0}, "what": "one cell of amorphous B₀.₇Mg₀.₃O₁.₃₅", "formula": "Mg17B40O77", "method": "Quenched from the melt with the learned potential PET-MAD, which also gave the vibrations, and relaxed with its cell in r²SCAN (our DFT code). The gap with vibrations is from one snapshot, so its difference from the gap at rest is noisy. A gap is at Γ. It passes over one filled level for every 20 anions, and up to as many empty ones that are spread over fewer than ten atoms. The optical permittivity is from r²SCAN in VASP.", "check_against_measurements": {"summary": "Barriers for holes were compared with 18 photoemission values from three groups, mostly of simple oxides on GaN. A change of insulator within one group's values was 0.63 eV off, against 1.03 eV for predicting no change, but among the metal oxides alone it was hardly better than predicting no change. Barriers for electrons failed the same check (1.6 eV off, no better than no change), and oxynitrides, the interface's own dipole and the other properties are unchecked.", "properties": {"barrier for holes": {"bar": "missed, with an error in a change of 0.63 eV, where 0.5 was allowed and predicting no change gives 1.03", "least_change_taken_as_resolved": "0.65 eV"}}, "failed": {"barrier for electrons": "an error in a change of 1.63 eV, against a bar of 0.50 and 1.60 for predicting no change"}}, "known_limit": "Against 12 measured cases on GaN and SiC, ten of this method's conduction edges were within about 0.8 eV, as often high as low. MgO's was about 3 eV too low, and that of an oxide of Al and Ti 1.5 eV too high. So a change in the barrier for electrons between insulators was no better than predicting none.", "caveats": ["By our own rule, a cell is partly crystallised if its cations' strongest Bragg peak is over half a perfect crystal's. Glassy ones have 0.15 to 0.4 of it, and some lie between.", "The hybrid's gaps of these glasses can miss those of real films by about 2 eV either way. Silica's is 9.9 eV against a measured 8.9 (Afanas'ev and Stesmans, 2000), and MgO's barriers on GaN are 2.3 eV for holes and 0.1 for electrons, against a measured 1.2 and 2.8 (Supardan and colleagues, 2019)."], "quench_ps": 14.7, "partly_crystallised": false, "density_g_cm3": 1.947, "optical_permittivity_zz": 2.117, "gap_ev": {"r2scan": 5.078, "hse06": 6.149, "dielectric_dependent_pbe0": 9.074, "dielectric_dependent_pbe0_with_vibrations": 8.969}, "cations": {"B": {"anions_around": 3.025, "median_bond_angstrom": 1.374}, "Mg": {"anions_around": 4.588, "median_bond_angstrom": 2.017}}, "largest_force_left_ev_angstrom": 0.048, "structure_from_learned_potential": {"lattice_angstrom": [[12.231, 0.0, 0.0], [0.0, 12.231, 0.0], [0.0, 0.0, 12.231]], "sites_fractional": [["B", 0.7252, 0.6031, 0.925], ["O", 0.0113, 0.3752, 0.5154], ["O", 0.8743, 0.4418, 0.3995], ["B", 0.5097, 0.0977, 0.9051], ["B", 0.2937, 0.322, 0.7766], ["O", 0.7156, 0.6242, 0.4058], ["O", 0.3403, 0.2088, 0.1842], ["O", 0.8756, 0.9369, 0.1721], ["O", 0.5901, 0.1739, 0.1847], ["O", 0.0263, 0.0161, 0.9319], ["B", 0.1631, 0.5921, 0.1174], ["O", 0.1062, 0.352, 0.2853], ["Mg", 0.0155, 0.1479, 0.0679], ["B", 0.8756, 0.2016, 0.2693], ["B", 0.9198, 0.9952, 0.9528], ["O", 0.5856, 0.1652, 0.7165], ["Mg", 0.8302, 0.7136, 0.4715], ["B", 0.2475, 0.227, 0.129], ["B", 0.8134, 0.0007, 0.1049], ["O", 0.4419, 0.0051, 0.2856], ["Mg", 0.3597, 0.13, 0.3335], ["B", 0.74, 0.6041, 0.6519], ["O", 0.8234, 0.3432, 0.5591], ["O", 0.3247, 0.6777, 0.5488], ["Mg", 0.1441, 0.9048, 0.8863], ["B", 0.3945, 0.3504, 0.4019], ["O", 0.4694, 0.9172, 0.1173], ["B", 0.3372, 0.974, 0.4943], ["Mg", 0.3137, 0.5813, 0.4035], ["O", 0.4073, 0.5677, 0.6786], ["B", 0.9395, 0.5208, 0.3525], ["O", 0.7767, 0.2164, 0.2211], ["O", 0.1455, 0.1929, 0.1678], ["O", 0.4174, 0.7766, 0.9083], ["O", 0.8533, 0.9154, 0.9177], ["B", 0.5108, 0.9003, 0.5406], ["O", 0.6812, 0.3882, 0.6845], ["Mg", 0.4972, 0.2673, 0.7853], ["O", 0.6187, 0.8007, 0.9054], ["O", 0.235, 0.0523, 0.8846], ["O", 0.3272, 0.4289, 0.4422], ["B", 0.3252, 0.9982, 0.8555], ["O", 0.4448, 0.9874, 0.5354], ["O", 0.8111, 0.5208, 0.6288], ["O", 0.6578, 0.1715, 0.3675], ["O", 0.0095, 0.2235, 0.6426], ["O", 0.3663, 0.7247, 0.3698], ["O", 0.7054, 0.9885, 0.0913], ["Mg", 0.2395, 0.8152, 0.3233], ["B", 0.6884, 0.0753, 0.4129], ["B", 0.3698, 0.802, 0.7971], ["O", 0.39, 0.2469, 0.4388], ["O", 0.6359, 0.5771, 0.6983], ["Mg", 0.1013, 0.1264, 0.8283], ["B", 0.081, 0.6477, 0.3903], ["B", 0.3531, 0.611, 0.1729], ["O", 0.482, 0.794, 0.5214], ["B", 0.6114, 0.4689, 0.7152], ["B", 0.773, 0.4147, 0.6251], ["B", 0.7592, 0.8886, 0.358], ["O", 0.2053, 0.2862, 0.8346], ["O", 0.2532, 0.2779, 0.0264], ["O", 0.7525, 0.7061, 0.6199], ["Mg", 0.1666, 0.4032, 0.437], ["O", 0.0736, 0.235, 0.9528], ["O", 0.6172, 0.9075, 0.5791], ["O", 0.1039, 0.7481, 0.3633], ["B", 0.6747, 0.6067, 0.3131], ["B", 0.9022, 0.3865, 0.4916], ["O", 0.1733, 0.2946, 0.5597], ["O", 0.4927, 0.2015, 0.9395], ["O", 0.9618, 0.6172, 0.4074], ["B", 0.9958, 0.1352, 0.4132], ["B", 0.0782, 0.4463, 0.2265], ["O", 0.3737, 0.5259, 0.2461], ["B", 0.3419, 0.6593, 0.6569], ["B", 0.4104, 0.4814, 0.7441], ["O", 0.1461, 0.4837, 0.1483], ["O", 0.2129, 0.8012, 0.9957], ["O", 0.7069, 0.0708, 0.5227], ["O", 0.8912, 0.1545, 0.3702], ["O", 0.6438, 0.5508, 0.9605], ["O", 0.5143, 0.4324, 0.7605], ["Mg", 0.6939, 0.9309, 0.941], ["Mg", 0.8954, 0.7595, 0.9546], ["O", 0.1064, 0.6357, 0.0349], ["Mg", 0.3032, 0.1997, 0.5633], ["O", 0.8753, 0.0706, 0.0339], ["B", 0.1247, 0.7368, 0.982], ["B", 0.0659, 0.294, 0.5795], ["O", 0.9661, 0.2295, 0.2075], ["Mg", 0.4787, 0.2531, 0.1004], ["Mg", 0.5996, 0.7561, 0.6467], ["O", 0.6326, 0.5796, 0.2243], ["O", 0.3014, 0.8694, 0.4757], ["B", 0.0773, 0.2361, 0.258], ["O", 0.4265, 0.6554, 0.1073], ["O", 0.2452, 0.6489, 0.1711], ["B", 0.5205, 0.7959, 0.864], ["B", 0.176, 0.2722, 0.9449], ["O", 0.3089, 0.7217, 0.7403], ["B", 0.0299, 0.11, 0.617], ["Mg", 0.3595, 0.8032, 0.0623], ["B", 0.6381, 0.0853, 0.7644], ["O", 0.1503, 0.5606, 0.4044], ["O", 0.7076, 0.0136, 0.7102], ["O", 0.8437, 0.7553, 0.1039], ["O", 0.0846, 0.1732, 0.3566], ["B", 0.4436, 0.4364, 0.227], ["O", 0.3241, 0.4307, 0.7919], ["O", 0.8088, 0.6449, 0.8829], ["B", 0.6811, 0.9997, 0.6017], ["O", 0.4906, 0.8092, 0.752], ["O", 0.4845, 0.4159, 0.1264], ["O", 0.0461, 0.7732, 0.9124], ["O", 0.0701, 0.0486, 0.695], ["O", 0.433, 0.0213, 0.88], ["B", 0.3698, 0.7677, 0.4756], ["O", 0.0065, 0.0821, 0.5099], ["O", 0.2987, 0.8931, 0.2018], ["O", 0.6933, 0.9851, 0.3418], ["B", 0.3999, 0.9392, 0.2039], ["O", 0.3053, 0.9004, 0.8005], ["O", 0.9853, 0.504, 0.2522], ["B", 0.8266, 0.8291, 0.1793], ["O", 0.6186, 0.0611, 0.8769], ["Mg", 0.5549, 0.5607, 0.0894], ["O", 0.4646, 0.3697, 0.3136], ["O", 0.3532, 0.2559, 0.7114], ["B", 0.6712, 0.1906, 0.2558], ["Mg", 0.584, 0.0022, 0.1966], ["O", 0.7585, 0.8165, 0.2693], ["O", 0.8091, 0.866, 0.4496], ["O", 0.2816, 0.0653, 0.4726]]}, "structure_after_r2scan": {"lattice_angstrom": [[12.322, -0.043, -0.148], [-0.043, 12.249, -0.17], [-0.148, -0.17, 11.744]], "sites_fractional": [["B", 0.7235, 0.6094, 0.9262], ["O", 0.0259, 0.3486, 0.5403], ["O", 0.8832, 0.4342, 0.4465], ["B", 0.4978, 0.1015, 0.9083], ["B", 0.3004, 0.3358, 0.7799], ["O", 0.7443, 0.6154, 0.3995], ["O", 0.3381, 0.2091, 0.184], ["O", 0.8688, 0.9193, 0.171], ["O", 0.5919, 0.1716, 0.1884], ["O", 0.0164, 0.0224, 0.9207], ["B", 0.1389, 0.6037, 0.1135], ["O", 0.109, 0.3559, 0.2826], ["Mg", 0.0158, 0.15, 0.056], ["B", 0.8795, 0.2, 0.266], ["B", 0.9149, 0.9938, 0.9489], ["O", 0.5908, 0.1721, 0.7208], ["Mg", 0.8425, 0.7166, 0.483], ["B", 0.2456, 0.2286, 0.1256], ["B", 0.8116, 0.9902, 0.1062], ["O", 0.4428, 0.0055, 0.2845], ["Mg", 0.3613, 0.1296, 0.3326], ["B", 0.7489, 0.6106, 0.6677], ["O", 0.8483, 0.3411, 0.6175], ["O", 0.3382, 0.6799, 0.5405], ["Mg", 0.1248, 0.9087, 0.8379], ["B", 0.3975, 0.3527, 0.4002], ["O", 0.468, 0.9092, 0.1128], ["B", 0.351, 0.9714, 0.4915], ["Mg", 0.3099, 0.579, 0.3998], ["O", 0.4167, 0.5837, 0.6874], ["B", 0.9371, 0.5113, 0.3864], ["O", 0.7791, 0.2175, 0.2205], ["O", 0.1444, 0.1927, 0.1628], ["O", 0.4141, 0.7929, 0.8963], ["O", 0.8483, 0.9127, 0.9107], ["B", 0.5219, 0.8926, 0.5321], ["O", 0.6926, 0.3991, 0.7217], ["Mg", 0.5105, 0.2797, 0.797], ["O", 0.614, 0.8047, 0.8541], ["O", 0.2243, 0.0668, 0.8697], ["O", 0.33, 0.4289, 0.4442], ["B", 0.3112, 0.0085, 0.8464], ["O", 0.4584, 0.9821, 0.5347], ["O", 0.8201, 0.5265, 0.6546], ["O", 0.6711, 0.1708, 0.3755], ["O", 0.0489, 0.187, 0.655], ["O", 0.3617, 0.7186, 0.3513], ["O", 0.704, 0.9826, 0.087], ["Mg", 0.2334, 0.8083, 0.3147], ["B", 0.6954, 0.0729, 0.4187], ["B", 0.3528, 0.8124, 0.7833], ["O", 0.4025, 0.2501, 0.4386], ["O", 0.6411, 0.5853, 0.7043], ["Mg", 0.0882, 0.1279, 0.8131], ["B", 0.0821, 0.6398, 0.4054], ["B", 0.3362, 0.6102, 0.1628], ["O", 0.4938, 0.7915, 0.4944], ["B", 0.618, 0.4806, 0.7333], ["B", 0.7874, 0.4206, 0.6655], ["B", 0.7548, 0.8837, 0.3558], ["O", 0.2055, 0.3052, 0.8274], ["O", 0.2492, 0.2842, 0.0244], ["O", 0.7633, 0.7107, 0.6315], ["Mg", 0.1724, 0.3954, 0.4466], ["O", 0.0714, 0.2402, 0.9395], ["O", 0.627, 0.9011, 0.5805], ["O", 0.1045, 0.7371, 0.3693], ["B", 0.6811, 0.6077, 0.3139], ["B", 0.9176, 0.3744, 0.5352], ["O", 0.1947, 0.2819, 0.5664], ["O", 0.4888, 0.2059, 0.9462], ["O", 0.9683, 0.6114, 0.4364], ["B", 0.004, 0.1267, 0.4069], ["B", 0.0625, 0.4501, 0.235], ["O", 0.356, 0.5217, 0.2338], ["B", 0.3453, 0.6657, 0.6538], ["B", 0.4163, 0.4952, 0.7498], ["O", 0.1099, 0.5007, 0.148], ["O", 0.2059, 0.805, 0.9746], ["O", 0.7165, 0.0675, 0.533], ["O", 0.8989, 0.1444, 0.3649], ["O", 0.6398, 0.5648, 0.9632], ["O", 0.5183, 0.4448, 0.7703], ["Mg", 0.6897, 0.929, 0.9267], ["Mg", 0.8935, 0.7581, 0.9452], ["O", 0.0845, 0.6538, 0.0289], ["Mg", 0.3296, 0.1986, 0.5718], ["O", 0.8766, 0.0625, 0.0423], ["B", 0.1147, 0.7466, 0.964], ["B", 0.0918, 0.2697, 0.5926], ["O", 0.967, 0.2329, 0.2036], ["Mg", 0.4789, 0.2562, 0.1101], ["Mg", 0.6185, 0.7672, 0.6769], ["O", 0.6156, 0.5886, 0.2328], ["O", 0.3116, 0.8686, 0.4665], ["B", 0.0783, 0.2399, 0.2551], ["O", 0.4085, 0.6527, 0.0948], ["O", 0.2307, 0.6522, 0.1644], ["B", 0.5062, 0.8082, 0.8364], ["B", 0.1735, 0.2792, 0.9356], ["O", 0.2924, 0.7243, 0.7342], ["B", 0.0459, 0.0724, 0.6114], ["Mg", 0.3491, 0.8039, 0.0525], ["B", 0.6334, 0.0892, 0.7723], ["O", 0.15, 0.5516, 0.4157], ["O", 0.7051, 0.0131, 0.725], ["O", 0.8183, 0.7451, 0.0878], ["O", 0.0889, 0.1775, 0.3573], ["B", 0.4337, 0.4402, 0.2173], ["O", 0.3276, 0.4463, 0.7913], ["O", 0.8037, 0.6422, 0.872], ["B", 0.6863, 0.9955, 0.6096], ["O", 0.4659, 0.8208, 0.725], ["O", 0.4792, 0.421, 0.1153], ["O", 0.0367, 0.7789, 0.8874], ["O", 0.0672, 0.0021, 0.6916], ["O", 0.4185, 0.0291, 0.877], ["B", 0.3798, 0.7669, 0.4593], ["O", 0.0186, 0.0615, 0.4982], ["O", 0.2967, 0.8927, 0.1967], ["O", 0.692, 0.9821, 0.3436], ["B", 0.3991, 0.9359, 0.2007], ["O", 0.2902, 0.9098, 0.786], ["O", 0.9667, 0.4889, 0.2768], ["B", 0.8085, 0.8175, 0.1717], ["O", 0.6039, 0.0601, 0.8835], ["Mg", 0.5434, 0.569, 0.0883], ["O", 0.4606, 0.3748, 0.3056], ["O", 0.3667, 0.2664, 0.7238], ["B", 0.6769, 0.1895, 0.2594], ["Mg", 0.5829, 0.998, 0.1951], ["O", 0.7397, 0.8107, 0.2626], ["O", 0.8153, 0.8637, 0.4453], ["O", 0.296, 0.0647, 0.4779]]}, "run_times": ["r²SCAN and HSE06 on the channel's crystal in our DFT code (4 atoms): 11 s on 16 vCPUs (Intel Xeon).", "melt, quench and vibrations of the glass with PET-MAD, 6 runs (134 atoms): 1,588 to 3,494 s each on 4 vCPUs (AMD EPYC, Intel Xeon).", "r²SCAN relaxation of the glass in our DFT code, 6 runs (134 atoms): 339 to 1,558 s each on 16 vCPUs (AMD EPYC, Intel Xeon).", "levels of the glass in our DFT code, once with HSE06 and twice with dielectric-dependent PBE0, 6 runs (134 atoms): 281 to 859 s each on 16 vCPUs (AMD EPYC, Intel Xeon).", "melt and quench of the insulator on the channel with PET-MAD, 10 runs (318 atoms): 852 to 3,114 s each on 16 vCPUs (AMD EPYC, Intel Xeon).", "r²SCAN relaxation of the stack in our DFT code, 10 runs (408 atoms): 630 to 1,819 s each on 16 vCPUs (AMD EPYC, Intel Xeon)."]}